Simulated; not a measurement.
{"formula": "Yb2CdSb2", "space_group": "Cmc2_1", "property": "Bader charges", "method": {"name": "r²SCAN+rVV10, with Bader's analysis of the density", "program": "our DFT code", "known_error": "In our tests on over 100 crystals, our DFT code's and VASP's mean charges of an element differed by 0.01 e in the median, and by about 0.3 e at most, in perchlorates, where our DFT code's match a calculation with all the electrons."}, "notes": ["Sites are numbered by element in the order of the structure's list, and are given only where an element's atoms differ by 0.05 e or more.", "A Bader charge is not an oxidation state: in a salt it's usually smaller, and in an alloy it also counts how the atoms share the space.", "Our own script averages the atoms' charges, and gives any maximum of the density on a bond between two like atoms of a non-metal or metalloid to those atoms.", "Electrons between the atoms, as in an electride, count as an atom's unless the density has a maximum there.", "The values leave out spin–orbit coupling.", "The remaining notes are on the crystal's structure and ground state.", "r²SCAN binds trivalent Yb too weakly, by about 0.6 eV for each Yb atom beyond its usual error, and divalent YbCl₂ by 0.4, in our tests against measurement."], "caution": "The crystal's structure or ground state is in some doubt; see the notes after the results.", "structure": {"cell": {"a": 4.615, "b": 17.19, "c": 6.99}, "sites": [["Yb", "4a", 0, 0.019, 0], ["Yb", "4a", 0, 0.1954, 0.3054], ["Cd", "4a", 0, 0.3988, 0.179], ["Sb", "4a", 0, 0.1812, 0.8014], ["Sb", "4a", 0, 0.4313, 0.7736]], "relaxed_in": "r²SCAN+rVV10", "starting_structure": "a calculated one from the Materials Project"}, "values": {"mean_charges_e": {"Yb": 1.34, "Cd": 0.06, "Sb": -1.37}, "charges_of_unlike_sites_e": {"Yb1": 1.29, "Yb2": 1.39, "Sb1": -1.31, "Sb2": -1.43}, "mean_basin_volumes_Å3": {"Yb": 18.5, "Cd": 22.9, "Sb": 39.4}}, "ground_state": {"method": "r²SCAN+rVV10", "program": "our DFT code", "energy_above_hull_meV_per_atom": 16, "magnetic_order": "none"}, "notes_on_the_results": {"notes": ["The remaining notes are on the crystal's structure and ground state.", "r²SCAN puts ytterbium's filled 4f states too high, which often closes a gap. In that functional the crystal's electrons nearly fill whole bands, so the real one may well be a semiconductor.", "Spin–orbit coupling takes the ground state's density of states at the Fermi level from 0.25 to 3.37 per eV per atom. So large a change may come from a sharp peak, and is then unreliable."]}, "run_times": {"this_property": ["Our DFT code, r²SCAN+rVV10 single point with Bader charges (10 atoms, 360 k-points): 49 s on 16 vCPUs (AMD EPYC)."]}}